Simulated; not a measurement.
{"formula": "SbAsTe3", "space_group": "C2/m", "property": "lattice thermal conductivity", "of": {"temperature_K": 600}, "method": {"name": "the phonons' Boltzmann equation with three-phonon, four-phonon and isotope scattering, and wave-like tunnelling between branches, on forces from r²SCAN+rVV10", "program": "The DFT code, phono3py 4.13 and FourPhonon 1.3, with our own scripts for the force constants", "known_error": "In our tests near 300 K, some in PBEsol, crystals that were too anharmonic for this method or had imaginary modes came out at 0.3 to 4 times the measured value."}, "notes": ["The crystal is taken as perfectly ordered, and any mixing of its elements on one kind of site, as in a solid solution, would usually lower the conductivity, and greatly if their masses differ widely.", "An element's sites are numbered in the order in which the structure lists them.", "Wavevectors q are in the reciprocal axes of the conventional cell.", "The values leave out spin–orbit coupling.", "The remaining notes are on the crystal's structure and ground state.", "The ground state's two gaps alone don't show whether spin–orbit coupling has inverted the bands.", "Without spin–orbit coupling, a narrow gap in r²SCAN+rVV10 of a compound of Sb, Te, Hg or Tl can be too wide as well as too narrow.", "With spin–orbit coupling a gap in r²SCAN+rVV10 is usually too narrow, unless the bands are inverted, so it needn't be nearer the real one than the gap without."], "caution": "Some of these results are doubtful; see the notes after them.", "structure": {"cell": {"a": 14.746, "b": 4.151, "c": 10.344, "beta": 96.66}, "sites": [["Sb", "4i", 0.1984, 0, 0.1413], ["As", "4i", 0.3795, 0, 0.5556], ["Te", "4i", 0.0323, 0, 0.3021], ["Te", "4i", 0.2201, 0, 0.6518], ["Te", "4i", 0.381, 0, 0.0456]], "relaxed_in": "r²SCAN+rVV10", "starting_structure": "a calculated one, made by putting other elements into a structure from the Materials Project or the Crystallography Open Database and relaxing it with the learned potential PET-OMat"}, "values": {"conductivity_W_per_m_K": null}, "ground_state": {"method": "r²SCAN+rVV10", "program": "dft", "energy_above_hull_meV_per_atom": 16, "magnetic_order": "none"}, "notes_on_the_results": {"notes": ["The conductivity isn't settled, since at 600 K the calculated widths of its phonons are on average 8.6% of their frequencies, and we trust this perturbation theory only up to 8%. The fitted force constants give no imaginary phonon.", "Much of the heat would pass by tunnelling between modes, which this method overestimates in a crystal of weakly bound layers, chains or molecules. The solution itself came to 0.65 W/(m K), as a mean over directions. That and the figures below may be far off, and count as no values. In our tests, crystals that were too anharmonic mostly came out at 0.4 to 0.9 times their measured conductivities, but CuI at 4 times. The force constants were fitted to the forces in 142 randomly displaced supercells, with Born charges found by perturbation theory with r²SCAN.", "By direction, the solution came to 0.38 W/(m K) along a, 0.96 along b and 0.63 along c, and its principal values are 0.36, 0.64 and 0.96. The lowest lies 10° from the normal to b and c. The lowest isn't settled, since much of it is tunnelling between modes, which this method overestimates across weakly bound layers or chains. The middle principal value, 0.64, may be too high, since 31% of it is tunnelling between modes, which this method overestimates across weakly bound chains or molecules.", "The heat capacity is 1.31 MJ/(m³ K). In displacements as large as classical thermal motion's, the cubic forces are 30% of the harmonic ones. The strongest bonds set that figure, which says little of a loosely held atom. Over all the modes, most of which carry little heat, the phonons' widths are on average 8.6% of their frequencies. Four-phonon collisions make 16% of the scattering of those that carry the heat.", "Half of the heat is carried by phonons below 26 cm⁻¹, and nine tenths below 82, in a spectrum that reaches 193. Half is carried by free paths of over 7.5 nm, in modes that hold 1.4% of the heat capacity. Half is carried by phonons that are faster than 1.5 km/s, and half by those that live longer than 5.2 ps. These medians follow whichever modes still carry the heat, so more scattering can raise them.", "By frequency, in steps of 20 cm⁻¹ from zero, the shares of the heat are 33, 37, 13, 6, 3, 3 and 3%, with 2% above 140. By branch, counted from the lowest at each wavevector, the first 6 carry 27, 21, 21, 5, 2 and 2%, and the other 24 together 21%.", "These are the 8 modes with the largest shares of the heat on this mesh of 1,050 wavevectors, each with its number of equivalent wavevectors, its frequency, speed and lifetime, and their joint share: branch 3 at q = (0, 1/15, 0), ×2, 18 cm⁻¹, 3.3 km/s, 19 ps, 2.3%; branch 3 at q = (1/5, 1/15, 0), ×4, 20 cm⁻¹, 3.1 km/s, 13 ps, 2.2%; branch 3 at q = (0, 0, 1/7), ×2, 12 cm⁻¹, 2.5 km/s, 26 ps, 1.5%; branch 3 at q = (1/5, 0, 0), ×2, 11 cm⁻¹, 2.5 km/s, 26 ps, 1.4%; branch 2 at q = (1/5, 0, 0), ×2, 7 cm⁻¹, 1.7 km/s, 50 ps, 1.3%; branch 3 at q = (1/5, 1/15, −1/7), ×4, 22 cm⁻¹, 3.0 km/s, 9.1 ps, 1.3%; branch 3 at q = (0, 1/15, 1/7), ×4, 24 cm⁻¹, 3.2 km/s, 6.8 ps, 1.2%; branch 1 at q = (0, 1/15, 1/7), ×4, 9 cm⁻¹, 1.6 km/s, 26 ps, 1.2%. The modes nearest Γ also stand for the longer waves that the mesh misses, so their shares, and those of the lowest frequencies, depend on the mesh. The four-phonon rates are sampled at random, so the lifetime and share of a mode that is scattered mostly that way can be far off.", "It would be 16% higher without four-phonon scattering, the same with one isotope of each element, and 1% lower by relaxation times, which treat every collision as resisting the flow. Tunnelling between modes gives 28% of it, or 0.18 W/(m K), which is left out of the shares of the heat above. Our own correction for the longest sound waves, which phono3py's mesh samples poorly, gives 7% of the conductivity. In grains of 100 nm, whose walls scatter every phonon, it is 0.58 W/(m K), or 89% as much. That includes 0.18 W/(m K) of tunnelling, which was calculated again with the walls' scattering added to the modes' widths. Of the heat in those grains, tunnelling aside, half is carried below 30 cm⁻¹ and nine tenths below 92, and the lowest three branches carry 65%. Tunnelling isn't calculated again for the mean values without four-phonon scattering and with one isotope of each element, but is held at 0.18 W/(m K).", "By the fitted force constants, the lowest optical mode at Γ is 38 cm⁻¹, with 64% of its kinetic energy on Te (30% on Te2 and 18% on Te1), 19% on As and 17% on Sb; and the lowest mode of the waves that double the cell, at the zone-boundary point q = (1, 0, 0), is 18 cm⁻¹, moving the atoms mostly along b, with 57% of its kinetic energy on Te (20% on Te2 and 19% on Te1), 25% on Sb and 17% on As. Under 40 cm⁻¹ the fit can be off by tens of cm⁻¹, and can hide a weak instability. A mode can be low because its atoms are heavy, so these shares needn't show which atom is held most loosely.", "At 600 K its phonons are strongly damped. Heat then also shifts their frequencies, which is left out, and can change the value by a third or more.", "A separate calculation of its harmonic spectrum, by frozen waves, found no imaginary mode at its own wavevectors.", "The remaining notes are on the crystal's structure and ground state.", "Another structure of this formula, one from Alexandria in space group Pnma, lies 6 meV per atom below the crystal."]}, "run_times": {"this_property": ["Drawing of randomly displaced supercells: 2 s on 4 vCPUs (Intel Xeon).", "r²SCAN+rVV10 single point, 49 runs: from 15 s (30 atoms, 24 k-points) to 2.6 min (50 atoms, 40 k-points) on 16 vCPUs, summing to 31 min.", "r²SCAN+rVV10 single point, 25 runs: from 3 s (50 atoms, 2×2×2 k-mesh) to 4 s (50 atoms, 24 k-points) on one H100 GPU, summing to 87 s.", "r²SCAN+rVV10 single point, 72 runs: from 39 s (30 atoms, 24 k-points) to 6.2 min (40 atoms, 18 k-points) on 4 vCPUs, summing to 2.4 h.", "r²SCAN DFPT permittivity and Born charges with their ground state (10 atoms, 120 k-points, further k-points of its own for the field's response): 16 min on 4 vCPUs (AMD EPYC).", "phono3py and FourPhonon, phonon Boltzmann transport with three-phonon scattering and randomly sampled four-phonon processes, after a fit of force constants to given forces (10 atoms, 1,050 three-phonon q-points): 6.7 min on 16 vCPUs (Intel Xeon).", "Together these used 21 vCPU-hours and 87 s of an H100."]}}